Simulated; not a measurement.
{"formula": "Sc4CoZn3", "space_group": "P4/mmm", "property": "plasma frequency and Fermi velocity", "method": {"name": "r²SCAN", "program": "The DFT code and BoltzTraP2 26.3.1", "known_error": "In our tests on 28 metals, its plasma frequencies missed the measured ones by 13% in the median and were mostly too high, most of all in the magnets Fe and FeSn, at 1.7 and 2.6 times the measured."}, "notes": ["BoltzTraP2 interpolated the bands from 1260 irreducible k-points. The sums over the Fermi surface are at 300 K, without spin–orbit coupling. The plasma frequency is Drude's, unscreened. All electrons are taken to have one mean free path λ, which isn't calculated. Correlations that make electrons heavier are left out.", "These are the figures of the magnetic order that is given, and can change much with that order.", "The remaining notes are on the crystal's structure and ground state.", "r²SCAN puts the magnetic metals Cr, Fe and Co too low in energy beside many of their compounds, so one that has been made can seem unstable, most of all where that element is among its competing phases.", "r²SCAN can give a metal moments that are too large, or that the real one lacks, and can choose the wrong order."], "structure": {"cell": {"a": 3.274, "c": 13.272}, "sites": [["Sc", "2g", 0, 0, 0.1135], ["Sc", "2g", 0, 0, 0.3721], ["Co", "1c", 0.5, 0.5, 0], ["Zn", "1d", 0.5, 0.5, 0.5], ["Zn", "2h", 0.5, 0.5, 0.2432]], "relaxed_in": "r²SCAN", "starting_structure": "a calculated one from the Alexandria database"}, "values": {"plasma_frequency_eV": 3.69, "rms_fermi_velocity_1e5_m_per_s": 4.0, "resistivity_times_mean_free_path_1e-16_ohm_m2": 15.3, "lowest_plasma_frequency_eV": 2.4, "highest_plasma_frequency_eV": 4.19, "resistivity_times_mean_free_path_along_best_axis_1e-16_ohm_m2": 12.4, "resistivity_times_mean_free_path_along_worst_axis_1e-16_ohm_m2": 28.0}, "ground_state": {"method": "r²SCAN", "program": "dft", "energy_above_hull_meV_per_atom": 3, "magnetic_order": "antiferromagnetic"}, "notes_on_the_results": {"notes": ["The plasma frequency is 4.19 eV in the ab plane and 2.40 along c, with a root mean square of 3.69. On their own k-mesh, these sums have 0.58 states per eV and atom at the Fermi level.", "The resistivity times λ is 12.4 × 10⁻¹⁶ Ω m² in the ab plane and 28.0 along c, with a harmonic mean of 15.3."]}, "run_times": {"this_property": ["r²SCAN single point with band energies, 10 runs (16 atoms, 338 k-points, spin-polarised): from 24 s (bands at 45 k-points) to 97 s (bands at 630 k-points) on 16 vCPUs (AMD EPYC), summing to 12 min.", "BoltzTraP2, band interpolation and Boltzmann transport, 5 runs (16 atoms, 24 bands): from 4 s (45 irreducible k-points) to 24 s (1,260 irreducible k-points) on 4 vCPUs (AMD EPYC), summing to 51 s.", "Together these used 3.3 vCPU-hours."]}}